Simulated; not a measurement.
{"material": "amorphous Si₆₉Al₃₁ oxynitride with 17% N", "family": "silicate glasses and oxynitrides", "design": {"base": "Si", "second": "Al", "second_percent": 31, "third": null, "third_percent": 0, "fourth": null, "fourth_percent": 0, "nitrogen": 17}, "nominal_atomic_percent": {"Al": 11.48, "N": 10.7, "O": 52.26, "Si": 25.55}, "method": "The learned potential PET-MAD-S 1.6 cooled 6 melts of about 100 atoms (starting temperature 3900 to 4300 K) at 86 to 95 K/ps, with its pressure corrected to DFT's, to 45% of their starting temperature, and then to 300 K in a few ps. r²SCAN+rVV10 then relaxed each glass's atoms and volume at 0 K. Springs kept the hot anions from pairing. So fast a quench leaves more disorder than a real glass has, and the composition may really crystallise or unmix. VASP then calculated the cells in r²SCAN+rVV10 at one k-point, without spin. A cell counts as relaxed if no force is over 0.15 eV/Å. A learned potential proposes how the ions follow a strain or a field, and directions in which it slides are pinned. That can leave one cell's modulus a fifth too high. The moduli are Voigt's averages, an upper bound. Neighbours are counted within 1.32 times the cation's usual distance to its three nearest anions, and their means are over the cations. The mean bond length averages each kind of bond's median. The formation energy is from the elements' crystals and molecules, whose runs had their own cutoff and k-meshes, with no correction. The electrons' responses are plain r²SCAN's. The spectrum is of independent electrons on a finer mesh, with the empty bands raised by HSE06's shift. Tauc's line is fitted where α is 30,000 to 200,000 per cm, and no gap is given where it ends well below the cells' lowest transitions. The index is at 633 nm, from ε∞ in a finite field, with that spectrum's dispersion.", "check_against_measurements": {"summary": "Against measurements on dense films and bulk glasses of oxides and oxynitrides, this method's mean error, and its root-mean-square error in a change, were: density 1% low and 5% (45 cases); Young's modulus 18% low and 21% (29 cases); index 1% high and 3% (34 cases); dielectric constant κ 3% low and 37% (76 cases); Tauc gap 13% low and 23% (31 cases, and 1 with no value). Over amorphous materials of all sorts, they were 1% high and 2% for 50 bond lengths, and 1% high and 13% for 53 coordination numbers. No formation energy or thermal conductivity was compared.", "properties": {"density": {"bar": "met", "least_change_taken_as_resolved": "12%"}, "Young's modulus": {"bar": "missed, with an error in a change of 21% (23% among films), against a bar of 11% and 64% for predicting no change", "least_change_taken_as_resolved": "26%"}, "refractive index": {"bar": "missed, with an error in a change of 4.1% among films, against a bar of 3.5% and 19% for predicting no change", "least_change_taken_as_resolved": "7%"}, "dielectric constant κ": {"bar": "missed, with an error in a change of 37% (45% among films), against a bar of 15% and 90% for predicting no change", "least_change_taken_as_resolved": "57%"}, "Tauc gap": {"bar": "missed, with an error in a change of 23%, against a bar of 9% and 39% for predicting no change", "least_change_taken_as_resolved": "26%"}, "mean bond length": {"bar": "missed, with an error in a change of 2.7% among films, against a bar of 2% and 22% for predicting no change", "least_change_taken_as_resolved": "4%"}, "mean coordination number": {"bar": "missed, with an error in a change of 13% (15% among films), against a bar of 10% and 69% for predicting no change", "least_change_taken_as_resolved": "17%"}}}, "density_g_per_cm3": {"mean": 2.646, "standard_error": 0.057, "cells": 6}, "youngs_modulus_gpa": {"mean": 116.72, "standard_error": 5.308, "cells": 6}, "refractive_index": {"mean": 1.616, "standard_error": 0.02, "cells": 4}, "static_dielectric_constant": {"mean": 5.56, "standard_error": 0.279, "cells": 4}, "tauc_gap_ev": {"mean": 5.89, "standard_error": 0.108, "cells": 4}, "mean_coordination": {"mean": 4.095, "standard_error": 0.015, "cells": 6}, "mean_bond_length_angstrom": {"mean": 1.702, "standard_error": 0.004, "cells": 6}, "formation_energy_ev_per_atom": {"mean": -2.628, "standard_error": 0.004, "cells": 6}, "reuss_lower_bound_on_youngs_modulus_gpa": 108.743, "neighbours": {"Al": {"N": {"number": 0.868, "median_distance_angstrom": 1.898}, "O": {"number": 3.441, "median_distance_angstrom": 1.796}}, "N": {"Al": {"number": 0.922, "median_distance_angstrom": 1.898}, "Si": {"number": 2.203, "median_distance_angstrom": 1.718}}, "O": {"Al": {"number": 0.75, "median_distance_angstrom": 1.796}, "Si": {"number": 1.51, "median_distance_angstrom": 1.626}}, "Si": {"N": {"number": 0.922, "median_distance_angstrom": 1.718}, "O": {"number": 3.078, "median_distance_angstrom": 1.626}}}, "spectrum": {"note": "Near and below the gap it includes the defect states that so fast a quench leaves.", "photon_energy_ev": [4.9, 5.4, 5.9, 6.4, 6.9, 7.4, 7.9, 8.4, 8.9], "epsilon_2": [0.001, 0.007, 0.031, 0.085, 0.21, 0.364, 0.597, 0.893, 1.192]}, "notes_on_the_results": {"remarks": ["HSE06's highest filled and lowest empty levels at Γ, which may be a defect's, lie 5.01, 4.64, 4.93, 5.46 eV apart in the cells. It puts the six levels on each side of the gap 1.03 eV further apart, on average, than r²SCAN does.", "Tauc's line is fitted to the cells' mean r²SCAN spectrum of independent electrons, raised by that much, where α is 30,000 to 200,000 cm⁻¹. α first reaches 10,000 cm⁻¹ at 6.20 eV and 100,000 cm⁻¹ at 7.70 eV.", "The cells' own indices are 1.643, 1.557, 1.642, 1.622, and those cells' mean density is 2.606 g/cm³."]}, "run_times": ["melt and quench on the learned potential PET-MAD-S 1.6 (with VASP's single points, to correct its pressure), 6 runs (97 to 100 atoms): 5,486 to 7,008 s each on 4 vCPUs (AMD EPYC).", "r²SCAN+rVV10 relaxation in VASP, 6 runs (97 to 100 atoms): 243 to 354 s each on 16 vCPUs (AMD EPYC, Intel Xeon).", "r²SCAN response to a field in VASP, 4 runs (100 atoms): 485 to 1,209 s each on 16 vCPUs (AMD EPYC, Intel Xeon).", "r²SCAN+rVV10 force constants in VASP, 4 runs (100 atoms): 512 to 665 s each on 16 vCPUs (AMD EPYC).", "r²SCAN+rVV10 elastic constants in VASP, 6 runs (97 to 100 atoms): 526 to 1,082 s each on 16 vCPUs (AMD EPYC, Intel Xeon).", "HSE06 levels in VASP, 4 runs (100 atoms): 117 to 153 s each on 16 vCPUs (AMD EPYC).", "r²SCAN optical spectrum in VASP, 4 runs (100 atoms): 349 to 1,001 s each on 16 vCPUs (AMD EPYC, Intel Xeon).", "r²SCAN response to a field in VASP (again, by damped steps, as the Born charges had missed their sum rule) (100 atoms): 1,673 s on 16 vCPUs (AMD EPYC)."]}